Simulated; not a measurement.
{"formula": "Ag3CrO4Cl", "space_group": "P4/nmm", "property": "orbital make-up of the electronic states", "method": {"name": "r²SCAN, with Löwdin's projections of the states", "program": "our DFT code", "known_error": "In our tests on 61 crystals, our DFT code and VASP agreed within 0.05 eV on a centre and 1 point on a share nine times in ten, but another choice of orbitals often changes a share by 10 to 60% of itself, and typically moves a centre by 0.1 eV, or by 0.3 for an early metal's d and 0.7 for a metal's p."}, "notes": ["Our DFT code projects the states on free atoms' orbitals, made orthogonal by Löwdin's method, and our own script averages over energy, so counts and shares are approximate.", "A shell's centre is the mean energy of the middle 80% of its filled states, over all its element's atoms, and its marks are the means around their 10% and 90% points. Its count includes its share of the bonds, so a formally empty shell has one too.", "What a shell has below the lowest energy that is counted, as in the 2s bands of N, O and F, is left out, so its count can be short.", "Energies are from the valence-band top, and states are counted down to −12 eV. A shell may have gaps between its marks, so its centre is a mean and needn't be a level. Weight in a distant band can pull a mark far out, and the centre too.", "The shares of the highest filled and the lowest empty state are means over any states that are degenerate with them. Those within 0.3 eV can differ, since a flatter band nearby can outweigh that state.", "The rest of the states lies in shells that aren't named, such as most elements' outer s, or in no orbital, as between the atoms. Most metals' empty p shells aren't projected on, so their neighbours' counts and shares take in part of that weight.", "The remaining notes are on the crystal's structure and ground state.", "The gap in r²SCAN is typically 20 to 30% too narrow, by our tests."], "structure": {"origin_choice": 2, "cell": {"a": 7.356, "c": 5.266}, "sites": [["Ag", "2c", 0.25, 0.25, 0.383], ["Ag", "4d", 0, 0, 0], ["Cr", "2b", 0.75, 0.25, 0.5], ["Cl", "2c", 0.25, 0.25, 0.8615], ["O", "8i", 0.25, 0.5691, 0.3123]], "relaxed_in": "r²SCAN", "starting_structure": "a measured one from the Crystallography Open Database"}, "values": {"filled_shells": {"Ag 4d": {"electrons_per_atom": 9.9, "centre_eV": -2.16, "lower_mark_eV": -4.1, "upper_mark_eV": -0.9}, "Cr 3d": {"electrons_per_atom": 3.9, "centre_eV": -4.81, "lower_mark_eV": -5.8, "upper_mark_eV": -1.7}, "Cl 3p": {"electrons_per_atom": 5.5, "centre_eV": -3.98, "lower_mark_eV": -5.5, "upper_mark_eV": -0.9}, "O 2p": {"electrons_per_atom": 4.8, "centre_eV": -3.73, "lower_mark_eV": -5.5, "upper_mark_eV": -1.1}}, "shares_within_0.3_eV_of_the_valence_band_top_percent": {"Ag 4d": 53, "O 2p": 26, "Cl 3p": 16, "Cr 3d": 2, "the rest": 3}, "shares_within_0.3_eV_of_the_conduction_band_bottom_percent": {"Cr 3d": 50, "O 2p": 29, "Ag 4d": 3, "Cl 3p": 1, "the rest": 17}, "shares_of_the_highest_filled_state_percent": {"Ag 4d": 56, "Cl 3p": 26, "O 2p": 12, "Cr 3d": 1, "the rest": 5}, "shares_of_the_lowest_empty_state_percent": {"Cr 3d": 48, "O 2p": 23, "Ag 4d": 4, "the rest": 25}}, "ground_state": {"method": "r²SCAN", "program": "our DFT code", "energy_above_hull_meV_per_atom": 4, "magnetic_order": "none"}, "run_times": {"this_property": ["Our DFT code, r²SCAN single point with density of states (18 atoms, 80 k-points, 704-point k-mesh for the density of states): 22 s on 16 vCPUs (AMD EPYC)."]}}